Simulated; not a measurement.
{"formula": "Cu11Mg4O15", "space_group": "Pm", "property": "effective masses", "method": {"name": "r²SCAN without spin–orbit coupling or phonons, as the bare bands' conductivity masses, averaged over each edge's carriers at 300 K", "program": "The DFT code and BoltzTraP2 26.3.1"}, "notes": ["A carrier's mass is the harmonic mean over directions.", "The distance to the next band is the least at one k-point, among the states within 0.1 eV of the edge.", "The masses are averaged over magnetic domains.", "The moments are held in their order, which a real crystal may have lost at 300 K. Another order, even of nearly the same energy, can halve or double a heavy mass.", "Values are capped at 50 mₑ. A heavier mass is only rough, and the interpolation's noise can make it far too light.", "The remaining notes are on the crystal's structure and ground state.", "r²SCAN can choose the wrong magnetic order, or give one to a crystal that really has none."], "caution": "Some of these results are doubtful; see the notes after them.", "values": {"electron_mass_mₑ": 13, "electron_masses_by_direction_mₑ": {"at 29° from [101]": 6.4, "along b": 23, "along [10−1]": 41}, "electron_density_of_states_mass_mₑ": 6.4, "effective_density_of_conduction_states_at_300_K_per_cm3": 4e+20, "distance_to_the_next_conduction_band_of_its_spin_eV": 0.01, "hole_mass_mₑ": 3.1, "hole_masses_by_direction_mₑ": {"along b": 1.1, "at 27° from a": "over 50", "at 2° from [101]": "over 50"}, "hole_density_of_states_mass_mₑ": 4.9, "effective_density_of_valence_states_at_300_K_per_cm3": 2.8e+20, "distance_to_the_next_valence_band_of_its_spin_eV": 0.08}, "structure": {"cell": {"a": 9.413, "b": 3.981, "c": 16.007, "beta": 91.66}, "sites": [["Cu", "1a", 0, 0, 0], ["Cu", "1a", 0.0023, 0, 0.6039], ["Cu", "1a", 0.0082, 0, 0.2001], ["Cu", "1a", 0.0134, 0, 0.8001], ["Cu", "1a", 0.32, 0, 0.4082], ["Cu", "1a", 0.3266, 0, 0.0087], ["Cu", "1a", 0.33, 0, 0.6044], ["Cu", "1a", 0.3328, 0, 0.2077], ["Cu", "1a", 0.3382, 0, 0.8069], ["Cu", "1a", 0.6646, 0, 0.3627], ["Cu", "1a", 0.6706, 0, 0.9617], ["Cu", "1a", 0.994, 0, 0.4007], ["Cu", "1b", 0.4953, 0.5, 0.4744], ["Cu", "1b", 0.5017, 0.5, 0.0748], ["Cu", "1b", 0.5047, 0.5, 0.6724], ["Cu", "1b", 0.5064, 0.5, 0.2737], ["Cu", "1b", 0.5117, 0.5, 0.8732], ["Cu", "1b", 0.8233, 0.5, 0.4689], ["Cu", "1b", 0.8301, 0.5, 0.0691], ["Cu", "1b", 0.832, 0.5, 0.6699], ["Cu", "1b", 0.835, 0.5, 0.2685], ["Cu", "1b", 0.841, 0.5, 0.8686], ["Mg", "1a", 0.6612, 0, 0.5625], ["Mg", "1a", 0.6685, 0, 0.1624], ["Mg", "1a", 0.6749, 0, 0.7618], ["Mg", "1b", 0.1606, 0.5, 0.5136], ["Mg", "1b", 0.1641, 0.5, 0.3135], ["Mg", "1b", 0.1673, 0.5, 0.1131], ["Mg", "1b", 0.1705, 0.5, 0.9134], ["Mg", "1b", 0.1721, 0.5, 0.7129], ["O", "1a", 0.1591, 0, 0.333], ["O", "1a", 0.162, 0, 0.5332], ["O", "1a", 0.1662, 0, 0.9332], ["O", "1a", 0.1715, 0, 0.1323], ["O", "1a", 0.1767, 0, 0.7321], ["O", "1a", 0.4962, 0, 0.4708], ["O", "1a", 0.5019, 0, 0.0723], ["O", "1a", 0.5147, 0, 0.6627], ["O", "1a", 0.5227, 0, 0.2636], ["O", "1a", 0.5264, 0, 0.8631], ["O", "1a", 0.8109, 0, 0.4558], ["O", "1a", 0.8168, 0, 0.0547], ["O", "1a", 0.821, 0, 0.6577], ["O", "1a", 0.8308, 0, 0.2539], ["O", "1a", 0.8359, 0, 0.854], ["O", "1b", 0.0049, 0.5, 0.4139], ["O", "1b", 0.0112, 0.5, 0.0134], ["O", "1b", 0.013, 0.5, 0.6149], ["O", "1b", 0.0155, 0.5, 0.2119], ["O", "1b", 0.0216, 0.5, 0.8123], ["O", "1b", 0.3114, 0.5, 0.4177], ["O", "1b", 0.3183, 0.5, 0.0177], ["O", "1b", 0.3198, 0.5, 0.6166], ["O", "1b", 0.3209, 0.5, 0.22], ["O", "1b", 0.3272, 0.5, 0.8188], ["O", "1b", 0.6659, 0.5, 0.5418], ["O", "1b", 0.6723, 0.5, 0.142], ["O", "1b", 0.6727, 0.5, 0.742], ["O", "1b", 0.6756, 0.5, 0.342], ["O", "1b", 0.6806, 0.5, 0.9412]], "relaxed_in": "r²SCAN", "starting_structure": "a calculated one from the Materials Project"}, "ground_state": {"method": "r²SCAN", "program": "dft", "energy_above_hull_meV_per_atom": 51, "magnetic_order": "antiferromagnetic"}, "notes_on_the_results": {"notes": ["Holes: 1.05 mₑ along b, 190 at 27° from a and 520 at 2° from [101], with a harmonic mean of 3.12. Their density-of-states mass, with all bands and valleys, is 4.95 mₑ. At the edge's own wavevector, the next band of its spin lies 0.09 eV lower. Among the states within 0.1 eV of the edge, that vertical distance falls to about 0.08 eV.", "The gap of these bands, 0.58 eV, is well under HSE06's, 2.95, but HSE06 can overstate the gaps of such compounds, so either may be the nearer.", "The magnetic cell is twice as large as the crystal's primitive cell. That folds the bands, so the next band can be the same one, brought from another wavevector.", "The remaining notes are on the crystal's structure and ground state.", "The crystal's relaxation began in space group Pmm2 with 60 atoms in the primitive cell, and didn't keep that symmetry.", "Without a U, the gap in r²SCAN of a compound with moments on an open d shell can be several times too narrow."], "on_the_method": {"known_error": "We have no test on magnets or on bands as narrow as its electrons' and holes', whose masses depend strongly on the functional, and whose real carriers often hop as small polarons."}}, "run_times": {"this_property": ["r²SCAN single point with band energies, 19 runs (120 atoms, 40 k-points, spin-polarised): from 12 min (bands at 31 k-points) to 30 min (bands at 66 k-points) on 16 vCPUs, summing to 5.3 h.", "BoltzTraP2, band interpolation and Boltzmann transport (120 atoms, 52 bands, 505 irreducible k-points): 8 s on 4 vCPUs (Intel Xeon).", "Together these used 85 vCPU-hours."]}}